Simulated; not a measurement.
{"formula": "SrCa4InAl5", "space_group": "P-6m2", "property": "orbital make-up of the electronic states", "method": {"name": "r²SCAN, with Löwdin's projections of the states", "program": "our DFT code", "known_error": "In our tests on 61 crystals, our DFT code and VASP agreed within 0.05 eV on a centre and 1 point on a share nine times in ten, but another choice of orbitals often changes a share by 10 to 60% of itself, and typically moves a centre by 0.1 eV, or by 0.3 for an early metal's d and 0.7 for a metal's p."}, "notes": ["Our DFT code projects the states on free atoms' orbitals, made orthogonal by Löwdin's method, and our own script averages over energy, so counts and shares are approximate.", "A shell's centre is the mean energy of the middle 80% of its filled states, over all its element's atoms, and its marks are the means around their 10% and 90% points. Its count includes its share of the bonds, so a formally empty shell has one too.", "Energies are from the Fermi level, and states are counted down to −17 eV. A shell may have gaps between its marks, so its centre is a mean and needn't be a level. Weight in a distant band can pull a mark far out, and the centre too.", "Densities of states are of both spins, and are converged to about 5%, except beside narrow peaks and in dips. Those at the Fermi level are averaged over about 0.1 eV, so beside a steep edge they take in its tail.", "The rest of the states lies in shells that aren't named, such as most elements' outer s, or in no orbital, as between the atoms. Most metals' empty p shells aren't projected on, so their neighbours' counts and shares take in part of that weight.", "The empty d shells of Sr and Ca are projected on for the shares, and not for the counts.", "The d shells of Sr and Ca are wide enough to take in part of the neighbours' states, so their weight at the Fermi level can be too high.", "These states are calculated without spin–orbit coupling, which would split In 5p."], "structure": {"cell": {"a": 5.636, "c": 10.547}, "sites": [["Sr", "1a", 0, 0, 0], ["Ca", "2h", "1/3", "2/3", 0.3294], ["Ca", "2i", "2/3", "1/3", 0.1944], ["In", "1c", "1/3", "2/3", 0], ["Al", "2g", 0, 0, 0.2997], ["Al", "3k", 0.8289, 0.1711, 0.5]], "relaxed_in": "r²SCAN", "starting_structure": "a calculated one from the Open Quantum Materials Database"}, "values": {"filled_shells": {"In 5s": {"electrons_per_atom": 1.6, "centre_eV": -4.98, "lower_mark_eV": -5.6, "upper_mark_eV": -3.1}, "In 5p": {"electrons_per_atom": 3.3, "centre_eV": -0.87, "lower_mark_eV": -2.2, "upper_mark_eV": -0.2}, "Al 3p": {"electrons_per_atom": 2.7, "centre_eV": -2.54, "lower_mark_eV": -6.3, "upper_mark_eV": -0.5}}, "states_at_the_fermi_level_per_eV_per_atom": 0.49, "mean_states_per_eV_per_atom_in_ranges_from_the_fermi_level": {"−1.5 to 0 eV": 0.58, "−0.3 to 0 eV": 0.63, "0 to 0.3 eV": 0.48, "0 to 1.5 eV": 0.47}, "shares_at_the_fermi_level_percent": {"Al 3p": 28, "Ca 3d": 27, "In 5p": 24, "Sr 4d": 10, "the rest": 11}, "states_at_the_fermi_level_per_eV_per_atom_of_its_element": {"Sr 4d": 0.54, "Ca 3d": 0.37, "In 5s": 0.016, "In 5p": 1.3, "Al 3p": 0.3}}, "ground_state": {"method": "r²SCAN", "program": "our DFT code", "energy_above_hull_meV_per_atom": 30, "magnetic_order": "none"}, "notes_on_the_results": {"notes": ["Within 1.5 eV of the Fermi level the density of states, per eV and atom and averaged over about 0.1 eV, is highest (0.80) at −1.35 eV. It stays above half of that from −1.83 to −1.02 eV, which reaches beyond those 1.5 eV. Within 1.5 eV of the Fermi level it is lowest (0.18) at +0.50 eV."]}, "run_times": {"this_property": ["Our DFT code, r²SCAN single point with density of states, 2 runs (11 atoms, 196 k-points, 1,372-point k-mesh for the density of states): 22 to 24 s each on 16 vCPUs (AMD EPYC).", "Of these, the runs added for the analysis of the shells (methods run: r²SCAN) used 6.4 vCPU-minutes.", "Of these, the runs added for the analysis of the Fermi level (methods run: r²SCAN) used 5.9 vCPU-minutes.", "A calculation may also rest on runs that weren't added for it."]}}